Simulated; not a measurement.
{"formula": "RbPdPu2S4", "space_group": "Cmcm", "property": "orbital make-up of the electronic states", "method": {"name": "r²SCAN, with Löwdin's projections of the states", "program": "our DFT code", "known_error": "In our tests on 61 crystals, our DFT code and VASP agreed within 0.05 eV on a centre and 1 point on a share nine times in ten, but another choice of orbitals often changes a share by 10 to 60% of itself, and typically moves a centre by 0.1 eV, or by 0.3 for an early metal's d and 0.7 for a metal's p."}, "notes": ["Our DFT code projects the states on free atoms' orbitals, made orthogonal by Löwdin's method, and our own script averages over energy, so counts and shares are approximate.", "A shell's centre is the mean energy of the middle 80% of its filled states, over all its element's atoms, and its marks are the means around their 10% and 90% points. Its count includes its share of the bonds, so a formally empty shell has one too.", "Energies are from the Fermi level, and states are counted down to −12 eV, or −17 for Rb 4p, Pu 6d and S 3p. A shell may have gaps between its marks, so its centre is a mean and needn't be a level. Weight in a distant band can pull a mark far out, and the centre too.", "In reality the 5f states of Pu are much changed by spin–orbit coupling and by correlation, which are left out, so their figures are only a rough guide.", "Densities of states are of both spins, and are converged to about 5%, except beside narrow peaks and in dips. Those at the Fermi level are averaged over about 0.1 eV, so beside a steep edge they take in its tail.", "The empty d shell of Rb isn't projected on, though those of Ca, Sr and Ba are. So the other atoms' figures take in part of that weight, and can read up to about a fifth higher than they would beside one of those three.", "The rest of the states lies in shells that aren't named, such as most elements' outer s, or in no orbital, as between the atoms. Most metals' empty p shells aren't projected on, so their neighbours' counts and shares take in part of that weight.", "The d shell of Pu is wide enough to take in part of the neighbours' states, so its weight in the filled states and at the Fermi level can be too high.", "These states are calculated without spin–orbit coupling, which would split Rb 4p.", "The remaining notes are on the crystal's structure and ground state.", "A partly filled 5f shell has several states in r²SCAN, and a calculation can end in one that is up to 0.1 eV per atom above the lowest, with another gap and another ranking of the magnetic orders. In our tests, r²SCAN's volumes for metals with moments on plutonium ran from 6% too small to 10% too large.", "The ground state's moments on plutonium are the spins alone, without the orbital moments that spin–orbit coupling brings. The real moments on plutonium, and their order, may be quite different, and in many such metals they vanish.", "DFT can miss strong correlation in the 5f bands of plutonium, so the real states at the Fermi level may be quite different.", "r²SCAN can give a metal moments that are too large, or that the real one lacks, and can choose the wrong order."], "caution": "The crystal's structure or ground state is in some doubt; see the notes after the results.", "values": {"filled_shells": {"Rb 4p": {"electrons_per_atom": 6.0, "centre_eV": -11.07, "lower_mark_eV": -11.2, "upper_mark_eV": -11.0}, "Pd 4d": {"electrons_per_atom": 9.1, "centre_eV": -2.62, "lower_mark_eV": -4.7, "upper_mark_eV": -0.8}, "Pu 6d": {"electrons_per_atom": 2.1, "centre_eV": null, "lower_mark_eV": null, "upper_mark_eV": -1.4}, "Pu 5f": {"electrons_per_atom": 5.3, "centre_eV": -1.01, "lower_mark_eV": -2.3, "upper_mark_eV": -0.2}, "S 3p": {"electrons_per_atom": 4.6, "centre_eV": -3.29, "lower_mark_eV": -4.9, "upper_mark_eV": -1.3}}, "states_at_the_fermi_level_per_eV_per_atom": 0.57, "mean_states_per_eV_per_atom_in_ranges_from_the_fermi_level": {"−1.5 to 0 eV": 1.18, "−0.3 to 0 eV": 0.78, "0 to 0.3 eV": 0.34, "0 to 1.5 eV": 0.42}, "shares_at_the_fermi_level_percent": {"Pu 5f": 71, "S 3p": 12, "Pd 4d": 12, "Pu 6d": 3, "the rest": 2}, "states_at_the_fermi_level_per_eV_per_atom_of_its_element": {"Pd 4d": 0.54, "Pu 6d": 0.074, "Pu 5f": 1.62, "S 3p": 0.14}}, "structure": {"cell": {"a": 4.037, "b": 14.004, "c": 13.948}, "sites": [["Rb", "4c", 0, 0.1101, 0.25], ["Pd", "4c", 0, 0.8385, 0.25], ["Pu", "8f", 0, 0.3667, 0.0637], ["S", "4a", 0, 0, 0], ["S", "4c", 0, 0.4303, 0.25], ["S", "8f", 0, 0.2617, 0.6045]], "relaxed_in": "r²SCAN", "starting_structure": "a calculated one from the Alexandria database"}, "ground_state": {"method": "r²SCAN", "program": "our DFT code", "energy_above_hull_meV_per_atom": 26, "magnetic_order": "ferrimagnetic", "kind_of_order_is_decided_in_this_method": false}, "notes_on_the_results": {"notes": ["Part of Pu 6d lies far down, among the s bands, which pull its lower mark down to −13.0 eV, and can pull its centre too, which comes out at −4.88 eV, so neither is given as a value.", "Within 1.5 eV of the Fermi level the density of states, per eV and atom and averaged over about 0.1 eV, is highest (1.64) at −1.05 eV. It stays above half of that from −1.53 to −0.43 eV, which reaches beyond those 1.5 eV. Within 1.5 eV of the Fermi level it is lowest (0.088) at +1.40 eV.", "The remaining notes are on the crystal's structure and ground state.", "The magnetic order is undecided, since the lowest states are too close to rank with confidence.", "Spin–orbit coupling takes the ground state's density of states at the Fermi level from 0.57 to 0.78 per eV per atom. So large a change may come from a sharp peak, and is then unreliable."]}, "run_times": {"this_property": ["Our DFT code, r²SCAN single point with density of states (16 atoms, 243 k-points, 1,445-point k-mesh for the density of states, spin-polarised): 12 min on 16 vCPUs (Intel Xeon)."]}}